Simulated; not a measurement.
{"formula": "C8H16Cl3N4S2Sb", "space_group": "P-1", "property": "orbital make-up of the electronic states", "method": {"name": "r²SCAN+rVV10, with Löwdin's projections of the states", "program": "our DFT code", "known_error": "In our tests on 61 crystals, our DFT code and VASP agreed within 0.05 eV on a centre and 1 point on a share nine times in ten, but another choice of orbitals often changes a share by 10 to 60% of itself, and typically moves a centre by 0.1 eV, or by 0.3 for an early metal's d and 0.7 for a metal's p."}, "notes": ["Our DFT code projects the states on free atoms' orbitals, made orthogonal by Löwdin's method, and our own script averages over energy, so counts and shares are approximate.", "A shell's centre is the mean energy of the middle 80% of its filled states, over all its element's atoms, and its marks are the means around their 10% and 90% points. Its count includes its share of the bonds, so a formally empty shell has one too.", "Energies are from the valence-band top, and states are counted down to −12 eV, or −17 for Sb 5s. A shell may have gaps between its marks, so its centre is a mean and needn't be a level. Weight in a distant band can pull a mark far out, and the centre too.", "The shares of the highest filled and the lowest empty state are means over any states that are degenerate with them. Those within 0.3 eV can differ, since a flatter band nearby can outweigh that state.", "The rest of the states lies in shells that aren't named, such as most elements' outer s, or in no orbital, as between the atoms.", "These states are calculated without spin–orbit coupling, which would split Sb 5p.", "The remaining notes are on the crystal's structure and ground state.", "In a crystal of molecules, the gap in r²SCAN+rVV10 was typically 35 to 45% narrower than by G₀W₀ in our tests."], "caution": "Some of these results are doubtful; see the notes after them.", "structure": {"cell": {"a": 7.4, "b": 10.224, "c": 11.839, "alpha": 72.31, "beta": 84.71, "gamma": 73.73}, "sites": [["N", "2i", 0.04, 0.1881, 0.4709], ["N", "2i", 0.2359, 0.2815, 0.964], ["N", "2i", 0.3457, 0.1915, 0.4885], ["N", "2i", 0.4435, 0.2325, 0.8159], ["H", "2i", 0.0569, 0.5919, 0.6077], ["H", "2i", 0.0665, 0.8571, 0.4929], ["H", "2i", 0.0952, 0.703, 0.6886], ["H", "2i", 0.1411, 0.5001, 0.8786], ["H", "2i", 0.1328, 0.2514, 0.0209], ["H", "2i", 0.1667, 0.4187, 0.2277], ["H", "2i", 0.2375, 0.2294, 0.2613], ["H", "2i", 0.234, 0.4545, 0.0214], ["H", "2i", 0.3015, 0.411, 0.4092], ["H", "2i", 0.3783, 0.6385, 0.2546], ["H", "2i", 0.3822, 0.4422, 0.7058], ["H", "2i", 0.451, 0.5446, 0.8553], ["H", "2i", 0.4657, 0.1491, 0.5379], ["H", "2i", 0.4764, 0.2987, 0.3421], ["H", "2i", 0.4446, 0.6278, 0.0507], ["H", "2i", 0.4872, 0.8387, 0.2285], ["Sb", "2i", 0.0149, 0.0602, 0.8029], ["C", "2i", 0.0051, 0.3111, 0.3659], ["C", "2i", 0.1892, 0.3187, 0.2989], ["C", "2i", 0.2024, 0.1359, 0.526], ["C", "2i", 0.2534, 0.426, 0.9386], ["C", "2i", 0.3249, 0.1947, 0.9017], ["C", "2i", 0.3366, 0.3127, 0.383], ["C", "2i", 0.4453, 0.4338, 0.8836], ["C", "2i", 0.4773, 0.3733, 0.7788], ["S", "2i", 0.2386, 0.9829, 0.6482], ["S", "2i", 0.2922, 0.0241, 0.9373], ["Cl", "2i", 0.0075, 0.3208, 0.7041], ["Cl", "2i", 0.135, 0.778, 0.8939], ["Cl", "2i", 0.2814, 0.9181, 0.3543]], "relaxed_in": "r²SCAN+rVV10", "starting_structure": "a measured one from the Crystallography Open Database"}, "values": {"filled_shells": {"N 2p": {"electrons_per_atom": 3.6, "centre_eV": -5.74, "lower_mark_eV": -10.6, "upper_mark_eV": -1.0}, "H 1s": {"electrons_per_atom": 0.6, "centre_eV": -5.87, "lower_mark_eV": -9.9, "upper_mark_eV": -2.8}, "Sb 5s": {"electrons_per_atom": 1.9, "centre_eV": -7.36, "lower_mark_eV": -12.4, "upper_mark_eV": -0.4}, "Sb 5p": {"electrons_per_atom": 1.9, "centre_eV": -3.33, "lower_mark_eV": -5.9, "upper_mark_eV": -1.2}, "C 2p": {"electrons_per_atom": 2.7, "centre_eV": -5.59, "lower_mark_eV": -8.7, "upper_mark_eV": -3.2}, "S 3p": {"electrons_per_atom": 4.3, "centre_eV": -2.24, "lower_mark_eV": -6.2, "upper_mark_eV": -0.4}, "Cl 3p": {"electrons_per_atom": 5.6, "centre_eV": -1.88, "lower_mark_eV": -3.6, "upper_mark_eV": -1.0}}, "shares_within_0.3_eV_of_the_valence_band_top_percent": {"S 3p": 46, "Cl 3p": 26, "Sb 5s": 13, "Sb 5p": 6, "N 2p": 4, "C 2p": 1, "H 1s": 1, "the rest": 2}, "shares_within_0.3_eV_of_the_conduction_band_bottom_percent": {"Sb 5p": 40, "C 2p": 16, "N 2p": 14, "S 3p": 12, "Cl 3p": 3, "H 1s": 3, "Sb 5s": 1, "the rest": 10}, "shares_of_the_highest_filled_state_percent": {"S 3p": 47, "Cl 3p": 26, "Sb 5s": 13, "Sb 5p": 7, "N 2p": 4, "C 2p": 1, "H 1s": 1, "the rest": 2}, "shares_of_the_lowest_empty_state_percent": {"Sb 5p": 36, "C 2p": 18, "N 2p": 16, "S 3p": 14, "H 1s": 4, "Cl 3p": 2, "Sb 5s": 2, "the rest": 10}}, "ground_state": {"method": "r²SCAN+rVV10", "program": "our DFT code", "energy_above_hull_meV_per_atom": 176, "magnetic_order": "none"}, "notes_on_the_results": {"notes": ["What a shell has below the lowest energy that is counted, as in the 2s bands of N, O and F, is left out, so its count can be short. That limit may run through a band here, so the marks and centres of N 2p may depend on it."]}, "run_times": {"this_property": ["Our DFT code, r²SCAN+rVV10 single point with density of states (68 atoms, 36 k-points, 240-point k-mesh for the density of states): 4.8 min on 16 vCPUs (Intel Xeon)."]}}